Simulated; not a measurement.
{"formula": "ZrCu4", "space_group": "I4/m", "property": "electric field gradients and quadrupole couplings", "method": {"name": "r²SCAN", "program": "dft", "known_error": "In our tests on 74 crystals, 83 quadrupole couplings of various elements lay typically 10% from the measured ones, and within 25% four times in five, though small ones can be far off."}, "notes": ["The gradients are for atoms at rest. Vzz is the tensor's principal value of largest size. A coupling is the size of eQVzz/h, for the isotope's tabulated quadrupole moment Q (Stone, IAEA, INDC(NDS)-0833, 2021)."], "caution": "Some of these results are doubtful; see the notes after them.", "values": {"sites": {"Zr": {"Vzz_1e21_V_per_m2": -6.66, "asymmetry": 0.0, "isotope": "91Zr", "quadrupole_coupling_size_MHz": 28.4, "highest_NQR_line_MHz": 8.51}, "Cu": {"Vzz_1e21_V_per_m2": -2.07, "asymmetry": 0.47, "Vzz_axis": "at right angles to c (towards a neighbouring Cu)", "isotope": "63Cu", "quadrupole_coupling_size_MHz": 11.0, "highest_NQR_line_MHz": 5.71}}}, "structure": {"cell": {"a": 5.791, "c": 4.053}, "sites": [["Zr", "2a", 0, 0, 0], ["Cu", "8h", 0.1955, 0.4253, 0]], "relaxed_in": "r²SCAN", "starting_structure": "a calculated one from the Alexandria database"}, "ground_state": {"method": "r²SCAN", "program": "dft", "energy_above_hull_meV_per_atom": 72, "magnetic_order": "none"}, "notes_on_the_results": {"notes": ["By Löwdin's projections, Cu's d orbitals hold 9.71 electrons, and dxy + dx²−y² − (dxz + dyz)/2 − dz² is −0.03, with z along the axis of Vzz. These counts move charge from anions to cations, so they compare only between sites with like neighbours, and to about 0.03 electron. A positive imbalance makes Vzz more positive, but uneven p orbitals, which aren't counted, often outweigh it.", "At Zr, a coarser mesh of k-points may change the gradient by up to a quarter, or by 0.04 × 10²¹ V/m² where it is small.", "The remaining notes are on the crystal's structure and ground state.", "Another structure of this formula, one built by analogy with a form of TiCu₄, in space group Pnma, lies 12 meV per atom below the crystal."]}, "run_times": {"this_property": ["r²SCAN single point with electric field gradients (5 atoms, 6,000 k-points): 18 s on 16 vCPUs (Intel Xeon).", "r²SCAN single point with electric field gradients (5 atoms, 2,916 k-points): 22 s on 4 vCPUs (Intel Xeon).", "r²SCAN single point (5 atoms, 1,296 k-points): 17 s on 4 vCPUs (Intel Xeon).", "Together these used 7.4 vCPU-minutes."]}}